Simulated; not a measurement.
{"formula": "Ce3AgSiS7", "space_group": "P6_3", "property": "a calculation that gave no result", "of": {"calculation": "the dielectric response"}, "method": {"name": "the dielectric response, for the crystal as relaxed in r²SCAN", "program": "dft"}, "notes": ["Perturbation theory here doesn't take r²SCAN with spin. So this calculation moves atoms for the vibrations and the Born charges, and takes the electronic permittivity from HSE06, or failing that from PBEsol. It also repeats the whole in PBEsol, for comparison.", "The remaining notes are on the crystal's structure and ground state.", "r²SCAN leaves the 4f electron of trivalent Ce at the Fermi level, which can make an insulator a metal. A partly filled 4f shell has several states in r²SCAN, and a calculation can end in one that is up to 0.1 eV per atom above the lowest.", "r²SCAN can choose the wrong magnetic order, or give one to a crystal that really has none."], "caution": "The crystal's structure or ground state is in some doubt; see the notes after the results.", "structure": {"cell": {"a": 10.39, "c": 5.79}, "sites": [["Ag", "2a", 0, 0, 0], ["Ce", "6c", 0.1239, 0.3599, 0.4527], ["Si", "2b", "1/3", "2/3", 0.8638], ["S", "2b", "1/3", "2/3", 0.2274], ["S", "6c", 0.0894, 0.2655, 0.9676], ["S", "6c", 0.117, 0.5913, 0.7221]], "relaxed_in": "r²SCAN", "starting_structure": "a calculated one from the Materials Project"}, "ground_state": {"method": "r²SCAN", "program": "dft", "energy_above_hull_meV_per_atom": 0, "magnetic_order": "antiferromagnetic", "kind_of_order_is_decided_in_this_method": false}, "notes_on_the_results": {"notes": ["The electrons did not reach self-consistency.", "The remaining notes are on the crystal's structure and ground state.", "The magnetic order is undecided, since the lowest states are too close to rank with confidence.", "Beside the open 4f shell of trivalent Ce, the gap in r²SCAN usually opens at the 4f levels, and one of this size was typically a third of HSE06's in our tests."]}, "run_times": {"this_calculation": ["r²SCAN finite-difference Γ-point phonons with their ground state, with its SCF unconverged (24 atoms, 54 k-points, spin-polarised): 25 min on 16 vCPUs (Intel Xeon).", "r²SCAN single point with Berry-phase polarisation, with its SCF unconverged, 8 runs (24 atoms, 112 k-points, spin-polarised): 9.4 to 29 min each on 16 vCPUs, summing to 2.7 h.", "Together these used 50 vCPU-hours."]}}